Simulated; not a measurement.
{"material": "amorphous Si₈₇Y₈B₅ oxide", "family": "silicate glasses and oxynitrides", "design": {"base": "Si", "second": "Y", "second_percent": 8, "third": "B", "third_percent": 5, "fourth": null, "fourth_percent": 0, "nitrogen": 0}, "nominal_atomic_percent": {"B": 1.7, "O": 65.93, "Si": 29.64, "Y": 2.73}, "method": "One cell of this glass, which learned potentials quenched from the melt and DFT then relaxed. One cell's values scatter about the glass's. Springs kept the hot anions from pairing. So fast a quench leaves more disorder than a real glass has, and the composition may really crystallise or unmix. VASP then calculated the cells in r²SCAN+rVV10 at one k-point, without spin. A cell counts as relaxed if no force is over 0.15 eV/Å. A learned potential proposes how the ions follow a strain or a field, and directions in which it slides are pinned. That can leave one cell's modulus a fifth too high. The moduli are Voigt's averages, an upper bound. Neighbours are counted within 1.32 times the cation's usual distance to its three nearest anions, and their means are over the cations. The mean bond length averages each kind of bond's median. The formation energy is from the elements' crystals and molecules, whose runs had their own cutoff and k-meshes, with no correction. The electrons' responses are plain r²SCAN's. The spectrum is of independent electrons on a finer mesh, with the empty bands raised by HSE06's shift. Tauc's line is fitted where α is 30,000 to 200,000 per cm, and no gap is given where it ends well below the cells' lowest transitions. The index is at 633 nm, from ε∞ in a finite field, with that spectrum's dispersion.", "check_against_measurements": {"summary": "Against measurements on dense films and bulk glasses of oxides and oxynitrides, this method's mean error, and its root-mean-square error in a change, were: density 1% low and 5% (45 cases); Young's modulus 18% low and 21% (29 cases); index 1% high and 3% (34 cases); dielectric constant κ 3% low and 37% (76 cases); Tauc gap 13% low and 23% (31 cases, and 1 with no value). Over amorphous materials of all sorts, they were 1% high and 2% for 50 bond lengths, and 1% high and 13% for 53 coordination numbers. No formation energy or thermal conductivity was compared.", "properties": {"density": {"bar": "met", "least_change_taken_as_resolved": "12%"}, "Young's modulus": {"bar": "missed, with an error in a change of 21% (23% among films), against a bar of 11% and 64% for predicting no change", "least_change_taken_as_resolved": "26%"}, "refractive index": {"bar": "missed, with an error in a change of 4.1% among films, against a bar of 3.5% and 19% for predicting no change", "least_change_taken_as_resolved": "7%"}, "dielectric constant κ": {"bar": "missed, with an error in a change of 37% (45% among films), against a bar of 15% and 90% for predicting no change", "least_change_taken_as_resolved": "57%"}, "Tauc gap": {"bar": "missed, with an error in a change of 23%, against a bar of 9% and 39% for predicting no change", "least_change_taken_as_resolved": "26%"}, "mean bond length": {"bar": "missed, with an error in a change of 2.7% among films, against a bar of 2% and 22% for predicting no change", "least_change_taken_as_resolved": "4%"}, "mean coordination number": {"bar": "missed, with an error in a change of 13% (15% among films), against a bar of 10% and 69% for predicting no change", "least_change_taken_as_resolved": "17%"}}}, "atoms_in_the_cell": {"B": 1, "O": 66, "Si": 30, "Y": 3}, "density_g_per_cm3": 2.409, "youngs_modulus_gpa": 54.844, "mean_coordination": 4.088, "mean_bond_length_angstrom": 1.696, "formation_energy_ev_per_atom": -2.982, "bulk_modulus_gpa": 37.705, "shear_modulus_gpa": 21.806, "failures": [], "structure_from_the_learned_potential": {"cubic_cell_side_angstrom": 11.476, "positions_angstrom": {"B": [[1.827, 3.828, 0.65]], "O": [[8.339, 1.441, 6.301], [1.606, 9.733, 0.278], [8.853, 6.874, 0.573], [2.199, 0.746, 11.121], [4.773, 6.974, 8.744], [1.51, 1.834, 8.75], [3.036, 9.694, 5.055], [6.174, 2.472, 4.457], [0.443, 7.298, 8.003], [11.037, 0.996, 7.199], [6.333, 2.387, 10.629], [6.182, 5.434, 6.99], [3.72, 4.655, 5.412], [1.358, 2.651, 6.185], [10.827, 0.111, 2.423], [10.545, 10.331, 0.096], [10.579, 2.67, 10.906], [8.825, 7.517, 7.209], [0.349, 9.546, 9.416], [1.797, 6.492, 5.887], [4.821, 9.591, 8.12], [1.08, 9.419, 6.822], [4.678, 8.887, 10.596], [0.758, 10.896, 4.577], [4.882, 4.262, 0.324], [2.171, 3.34, 10.88], [6.831, 10.834, 6.836], [8.119, 7.481, 4.702], [4.47, 0.438, 3.936], [2.098, 0.242, 6.701], [8.661, 0.74, 8.523], [6.115, 1.444, 8.15], [10.708, 7.133, 5.53], [6.454, 10.044, 0.806], [5.609, 6.675, 4.432], [6.656, 0.487, 2.645], [5.655, 4.556, 9.391], [9.643, 3.222, 7.592], [6.315, 9.093, 3.798], [3.05, 6.524, 3.631], [0.625, 4.354, 0.899], [4.897, 2.333, 2.144], [1.355, 4.472, 4.262], [2.62, 8.496, 8.905], [5.482, 11.429, 10.298], [8.591, 0.525, 0.801], [8.643, 10.012, 2.064], [10.47, 5.416, 10.608], [11.324, 7.829, 11.441], [11.294, 5.06, 6.963], [6.217, 8.343, 6.389], [7.309, 6.493, 9.137], [9.592, 4.411, 1.355], [10.584, 3.33, 5.085], [3.947, 1.924, 9.548], [2.739, 3.821, 1.68], [9.463, 7.821, 9.72], [8.902, 5.207, 5.849], [3.958, 10.651, 0.939], [7.451, 5.89, 2.344], [7.344, 9.058, 8.682], [4.977, 7.614, 2.064], [0.833, 1.919, 3.656], [4.89, 4.882, 2.833], [1.96, 11.413, 2.274], [7.428, 4.683, 11.415]], "Si": [[8.248, 7.704, 8.689], [4.579, 6.472, 3.108], [4.205, 8.431, 9.082], [1.807, 10.417, 5.765], [6.305, 9.492, 7.512], [9.566, 1.609, 7.445], [5.953, 5.855, 8.485], [0.693, 3.095, 4.768], [7.463, 11.135, 1.592], [7.392, 0.74, 7.443], [1.147, 8.724, 8.268], [10.078, 4.183, 6.371], [9.818, 11.033, 1.32], [9.143, 6.826, 5.801], [0.219, 9.343, 11.01], [5.472, 1.45, 9.638], [6.119, 3.985, 10.815], [2.362, 11.076, 0.735], [5.119, 10.253, 11.308], [0.356, 6.53, 6.58], [0.714, 0.366, 3.274], [10.079, 6.926, 10.918], [4.339, 3.777, 1.744], [2.508, 5.485, 4.82], [1.145, 1.438, 7.232], [10.674, 4.054, 0.117], [8.315, 5.337, 1.123], [5.545, 1.484, 3.399], [2.416, 1.988, 10.067], [6.553, 7.942, 4.896]], "Y": [[4.233, 9.964, 3.38], [5.782, 4.434, 5.182], [7.235, 7.981, 1.984]]}}, "structure_relaxed_by_dft": {"cubic_cell_side_angstrom": 11.448, "positions_angstrom": {"B": [[1.824, 3.823, 0.682]], "O": [[8.342, 1.457, 6.309], [1.577, 9.708, 0.27], [8.87, 6.802, 0.622], [2.182, 0.732, 11.068], [4.73, 6.95, 8.68], [1.513, 1.894, 8.71], [3.072, 9.7, 5.033], [6.207, 2.469, 4.405], [0.422, 7.296, 7.961], [11.034, 1.007, 7.171], [6.3, 2.386, 10.629], [6.18, 5.434, 6.938], [3.726, 4.657, 5.341], [1.371, 2.653, 6.127], [10.779, 0.085, 2.437], [10.46, 10.259, 0.117], [10.662, 2.565, 10.886], [8.805, 7.511, 7.198], [0.304, 9.531, 9.388], [1.809, 6.506, 5.842], [4.802, 9.586, 8.107], [1.084, 9.425, 6.794], [4.648, 8.841, 10.56], [0.785, 10.909, 4.574], [4.854, 4.3, 0.3], [2.194, 3.339, 10.888], [6.836, 10.814, 6.828], [8.083, 7.472, 4.688], [4.319, 0.58, 3.954], [2.138, 0.262, 6.703], [8.661, 0.745, 8.534], [6.113, 1.441, 8.152], [10.678, 7.136, 5.49], [6.438, 9.953, 0.795], [5.583, 6.692, 4.411], [6.473, 0.342, 2.664], [5.633, 4.537, 9.336], [9.643, 3.233, 7.595], [6.299, 9.109, 3.815], [3.037, 6.518, 3.567], [0.617, 4.336, 0.929], [4.942, 2.345, 2.078], [1.331, 4.491, 4.225], [2.587, 8.491, 8.88], [5.481, 11.385, 10.287], [8.509, 0.519, 0.875], [8.596, 9.951, 2.102], [10.443, 5.338, 10.589], [11.318, 7.772, 11.403], [11.288, 5.057, 6.904], [6.208, 8.32, 6.407], [7.263, 6.487, 9.112], [9.553, 4.282, 1.332], [10.544, 3.319, 5.063], [3.931, 1.909, 9.533], [2.743, 3.808, 1.713], [9.436, 7.754, 9.722], [8.877, 5.205, 5.84], [3.943, 10.617, 0.932], [7.474, 5.797, 2.392], [7.339, 9.056, 8.692], [5.028, 7.581, 2.021], [0.811, 1.942, 3.599], [4.902, 4.879, 2.818], [1.946, 11.398, 2.251], [7.396, 4.694, 11.377]], "Si": [[8.226, 7.687, 8.683], [4.574, 6.47, 3.075], [4.171, 8.407, 9.042], [1.838, 10.418, 5.75], [6.295, 9.483, 7.52], [9.571, 1.617, 7.46], [5.922, 5.842, 8.437], [0.683, 3.104, 4.724], [7.395, 11.047, 1.626], [7.397, 0.747, 7.446], [1.119, 8.724, 8.239], [10.054, 4.179, 6.353], [9.759, 10.992, 1.34], [9.114, 6.825, 5.786], [0.187, 9.305, 10.983], [5.453, 1.438, 9.633], [6.093, 3.991, 10.772], [2.345, 11.045, 0.718], [5.107, 10.194, 11.28], [0.366, 6.536, 6.535], [0.708, 0.379, 3.254], [10.07, 6.852, 10.909], [4.344, 3.788, 1.723], [2.503, 5.491, 4.768], [1.169, 1.46, 7.202], [10.669, 3.955, 0.11], [8.312, 5.258, 1.139], [5.485, 1.507, 3.383], [2.395, 2.001, 10.045], [6.519, 7.95, 4.906]], "Y": [[4.272, 10.057, 3.376], [5.796, 4.427, 5.136], [7.267, 7.897, 2.043]]}}, "run_times": ["melt and quench on the learned potential PET-MAD-S 1.6 (with VASP's single points, to correct its pressure), 6 runs (100 to 102 atoms): 3,310 to 10,684 s each on 4 vCPUs (AMD EPYC, Intel Xeon).", "r²SCAN+rVV10 relaxation in VASP, 6 runs (100 to 102 atoms): 381 to 1,146 s each on 16 vCPUs (AMD EPYC, Intel Xeon).", "r²SCAN response to a field in VASP, 4 runs (100 to 102 atoms): 1,002 to 2,044 s each on 16 vCPUs (AMD EPYC, Intel Xeon).", "r²SCAN+rVV10 force constants in VASP, 4 runs (100 to 102 atoms): 573 to 819 s each on 16 vCPUs (AMD EPYC).", "r²SCAN+rVV10 elastic constants in VASP, with no result: 1,396 s on 16 vCPUs (AMD EPYC).", "HSE06 levels in VASP, 4 runs (100 to 102 atoms): 144 to 745 s each on 16 vCPUs (AMD EPYC).", "r²SCAN optical spectrum in VASP, 4 runs (100 to 102 atoms): 519 to 783 s each on 16 vCPUs (AMD EPYC, Intel Xeon).", "r²SCAN+rVV10 elastic constants in VASP, 5 runs (100 to 102 atoms): 810 to 1,626 s each on 16 vCPUs (AMD EPYC, Intel Xeon).", "r²SCAN response to a field in VASP (again, by damped steps, as the Born charges had missed their sum rule) (100 atoms): 2,376 s on 16 vCPUs (AMD EPYC)."]}